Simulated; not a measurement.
{"formula": "ScIrZn2", "space_group": "Pmmn", "property": "orbital make-up of the electronic states", "method": {"name": "r²SCAN, with Löwdin's projections of the states", "program": "our DFT code", "known_error": "In our tests on 61 crystals, our DFT code and VASP agreed within 0.05 eV on a centre and 1 point on a share nine times in ten, but another choice of orbitals often changes a share by 10 to 60% of itself, and typically moves a centre by 0.1 eV, or by 0.3 for an early metal's d and 0.7 for a metal's p."}, "notes": ["Our DFT code projects the states on free atoms' orbitals, made orthogonal by Löwdin's method, and our own script averages over energy, so counts and shares are approximate.", "A shell's centre is the mean energy of the middle 80% of its filled states, over all its element's atoms, and its marks are the means around their 10% and 90% points. Its count includes its share of the bonds, so a formally empty shell has one too.", "In our tests against measurement (in arXiv:1505.05245 and arXiv:2007.11150), r²SCAN put the d states of Zn and Cd 1.6 to 3.2 eV too high.", "Energies are from the Fermi level, and states are counted down to −12 eV, or −17 for Sc 3d and Zn 3d. A shell may have gaps between its marks, so its centre is a mean and needn't be a level. Weight in a distant band can pull a mark far out, and the centre too.", "Densities of states are of both spins, and are converged to about 5%, except beside narrow peaks and in dips. Those at the Fermi level are averaged over about 0.1 eV, so beside a steep edge they take in its tail.", "The d shell of Sc is wide enough to take in part of the neighbours' states, so its weight in the filled states and at the Fermi level can be too high.", "These states are calculated without spin–orbit coupling, which would split Ir 5d."], "caution": "Some of these results are doubtful; see the notes after them.", "structure": {"origin_choice": 2, "cell": {"a": 4.548, "b": 5.547, "c": 4.834}, "sites": [["Sc", "2a", 0.25, 0.25, 0.1415], ["Ir", "2b", 0.25, 0.75, 0.1842], ["Zn", "4e", 0.25, 0.5066, 0.6601]], "relaxed_in": "r²SCAN", "starting_structure": "a calculated one from the Alexandria database"}, "values": {"filled_shells": {"Sc 3d": {"electrons_per_atom": 2.2, "centre_eV": -2.47, "lower_mark_eV": -5.9, "upper_mark_eV": -0.3}, "Ir 5d": {"electrons_per_atom": 8.4, "centre_eV": -2.63, "lower_mark_eV": -4.6, "upper_mark_eV": -1.3}, "Zn 3d": {"electrons_per_atom": 9.9, "centre_eV": -7.47, "lower_mark_eV": -7.8, "upper_mark_eV": -7.0}}, "states_at_the_fermi_level_per_eV_per_atom": 0.44, "mean_states_per_eV_per_atom_in_ranges_from_the_fermi_level": {"−1.5 to 0 eV": 0.43, "−0.3 to 0 eV": 0.5, "0 to 0.3 eV": 0.41, "0 to 1.5 eV": 0.31}, "shares_at_the_fermi_level_percent": {"Sc 3d": 37, "Ir 5d": 20, "Zn 3d": 1, "the rest": 42}, "states_at_the_fermi_level_per_eV_per_atom_of_its_element": {"Sc 3d": 0.64, "Ir 5d": 0.36, "Zn 3d": 0.009}}, "ground_state": {"method": "r²SCAN", "program": "our DFT code", "energy_above_hull_meV_per_atom": 77, "magnetic_order": "none"}, "notes_on_the_results": {"notes": ["Within 1.5 eV of the Fermi level the density of states, per eV and atom and averaged over about 0.1 eV, is highest (0.61) at −0.55 eV. It stays above half of that from −0.97 to +0.72 eV. Within 1.5 eV of the Fermi level it is lowest (0.19) at +1.35 eV.", "The rest of the states lies in shells that aren't named, such as most elements' outer s, or in no orbital, as between the atoms. At the Fermi level it is so large that the named shells are a poor description. Most metals' empty p shells aren't projected on, so their neighbours' counts and shares take in part of that weight."]}, "run_times": {"this_property": ["Our DFT code, r²SCAN single point with density of states (8 atoms, 448 k-points, 2,520-point k-mesh for the density of states): 25 s on 16 vCPUs (Intel Xeon)."]}}